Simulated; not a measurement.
{"formula": "LaNi3PdB", "space_group": "P6/mmm", "property": "optical response and colour of a metal", "method": {"name": "r²SCAN", "program": "dft", "known_error": "In our tests on 21 metals, its reflectance near 633 nm missed the measured one by 4 percentage points in the median, but by 19 to 28 in copper, TiN and AuAl₂, and in an earlier test by 38 in VN."}, "notes": ["The spectrum is that of independent particles, without local fields or spin–orbit coupling. The free electrons' damping isn't calculated, but taken as 0.1 eV. The transitions between bands are smeared by 0.1 eV, and their lifetimes, which would smooth peaks and dips, are left out.", "A reflectance is a flat surface's at normal incidence, and the colour is that of its mirror reflection in daylight. They and ε are means over polarisations. The film is free-standing and has that mean ε, and the sunlight is AM1.5G. The sphere is far smaller than the wavelength, and a value for a range is a mean over photon energy. The dip is the lowest clear local minimum from 390 to 750 nm, and its place is only rough.", "r²SCAN misplaces the f levels of La, so the transitions from or to them are unreliable.", "The lowest plasmon is taken as the first energy at which ε₁ rises through zero with an ε₂ under 2, or under 5 if that zero is sharp. The strongest peak of energy loss can lie far higher. Over 8 eV ε₁ often grazes zero, so the plasmon can be many eV wide, and another zero could have counted. Its energy hasn't been tested against measurement."], "structure": {"cell": {"a": 5.164, "c": 7.155}, "sites": [["La", "1a", 0, 0, 0], ["La", "1b", 0, 0, 0.5], ["Ni", "6i", 0.5, 0, 0.3077], ["Pd", "2c", "1/3", "2/3", 0], ["B", "2d", "1/3", "2/3", 0.5]], "relaxed_in": "r²SCAN", "starting_structure": "a calculated one from the Open Quantum Materials Database"}, "values": {"unscreened_plasma_energy_of_free_electrons_eV": 3.55, "least_unscreened_plasma_energy_over_polarisations_eV": 2.5, "polarisation_of_plasmon_and_onset": "along c", "lowest_plasmon_eV": 19.97, "interband_onset_eV": null, "reflectance_percent": {"450 nm": 52, "550 nm": 58, "633 nm": 53, "650 nm": 52}, "permittivity_at_633_nm": {"ε1": 5.3, "ε2": 23}, "dip_in_reflectance": {"wavelength_nm": 700, "reflectance_percent": 51}, "interband_ε2": {"0.5 eV": 51, "0.75 eV": 39, "1 eV": 39, "1.25 eV": 36, "1.5 eV": 22, "2 eV": 23, "3 eV": 14, "5 eV": 7.5}, "colour_CIELAB": {"L*": 80, "a*": -5, "b*": 3, "C*": 6}, "sunlight_absorbed_by_an_opaque_piece_percent": 42, "daylight_through_a_10_nm_film_percent": 19, "width_of_hyperbolic_range_eV": 0.0, "absorption_of_a_small_sphere_in_water_um2_per_um3": {"400 to 700 nm": 14, "700 to 1350 nm": 5.3}, "mean_interband_ε2_from_800_to_2500_nm": 36}, "ground_state": {"method": "r²SCAN", "program": "dft", "energy_above_hull_meV_per_atom": 1, "magnetic_order": "none"}, "notes_on_the_results": {"notes": ["The free electrons' plasma energy is 3.55 eV (2.5 across c and 5.0 along c). The plasmon is given for light polarised along c, where the crystal conducts best. That polarisation's ε₁ first rises through zero at 0.98 eV, but with an ε₂ of 30 that is too damped to count as a plasmon. The lowest zero that is sharp, or has little loss, is the plasmon at 19.97 eV.", "Up to 8 eV, the mean ε₂ of the transitions between bands has a local peak of 26 at 2.1 eV. For light polarised along c, the ε₂ of the transitions between bands is already over 1 at 0.3 eV, the lowest energy that is looked at, so no onset is given. A clear window, in which it stays under 1 just above the plasmon, is looked for only where the plasmon lies under 5 eV.", "The absorption of a small sphere of it in water has no strong, clear peak between 0.5 and 5 eV, but rises to 62 μm² per μm³ by 5 eV. The sphere's plasmon needs ε₁ near −3.5 and a small ε₂.", "From 0.35 eV to 0.97 eV, ε₁ is negative for one polarisation and positive for another, and that is the widest of several such stretches. But to count as hyperbolic it has to be larger in size than ε₂ in both, and no such range is 0.05 eV wide. Within that stretch it comes nearest at 0.64 eV, where ε is 13 + 55i across c and −46 + 28i along c."]}, "run_times": {"this_property": ["r²SCAN single point with independent-particle optics (12 atoms, 486 k-points, 205 bands, k·p interpolation between the k-points): 2.6 min on 4 vCPUs (AMD EPYC)."]}}